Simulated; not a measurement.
{"formula": "BaCa2Mg", "space_group": "P4mm", "property": "optical response and colour of a metal", "method": {"name": "r²SCAN", "program": "dft", "known_error": "In our tests on 21 metals, its reflectance near 633 nm missed the measured one by 4 percentage points in the median, but by 19 to 28 in copper, TiN and AuAl₂, and in an earlier test by 38 in VN."}, "notes": ["The spectrum is that of independent particles, without local fields or spin–orbit coupling. The free electrons' damping isn't calculated, but taken as 0.1 eV. The transitions between bands are smeared by 0.1 eV, and their lifetimes, which would smooth peaks and dips, are left out.", "A reflectance is a flat surface's at normal incidence, and the colour is that of its mirror reflection in daylight. They and ε are means over polarisations. The film is free-standing and has that mean ε, and the sunlight is AM1.5G. The sphere is far smaller than the wavelength, and a value for a range is a mean over photon energy.", "The lowest plasmon is taken as the first energy at which ε₁ rises through zero with an ε₂ under 2, or under 5 if that zero is sharp. The strongest peak of energy loss can lie far higher. Over 8 eV ε₁ often grazes zero, so the plasmon can be many eV wide, and another zero could have counted. Its energy hasn't been tested against measurement."], "structure": {"cell": {"a": 4.251, "c": 9.398}, "sites": [["Ba", "1a", 0, 0, 0], ["Ca", "1a", 0, 0, 0.4225], ["Ca", "1b", 0.5, 0.5, 0.676], ["Mg", "1b", 0.5, 0.5, 0.248]], "relaxed_in": "r²SCAN", "starting_structure": "a calculated one from the Alexandria database"}, "values": {"unscreened_plasma_energy_of_free_electrons_eV": 2.63, "least_unscreened_plasma_energy_over_polarisations_eV": 2.18, "polarisation_of_plasmon_and_onset": "across c", "lowest_plasmon_eV": 8.29, "interband_onset_eV": null, "reflectance_percent": {"450 nm": 54, "550 nm": 53, "633 nm": 65, "650 nm": 65}, "permittivity_at_633_nm": {"ε1": -6.9, "ε2": 6.1}, "interband_ε2": {"0.5 eV": 87, "0.75 eV": 60, "1 eV": 23, "1.25 eV": 14, "1.5 eV": 10, "2 eV": 5.7, "3 eV": 3.8, "5 eV": 2.3}, "plasmonic_quality_−ε1/ε2_at_633_nm": 1.1, "colour_CIELAB": {"L*": 80, "a*": 7, "b*": 3, "C*": 8}, "sunlight_absorbed_by_an_opaque_piece_percent": 32, "daylight_through_a_10_nm_film_percent": 55, "width_of_hyperbolic_range_eV": 0.0, "absorption_of_a_small_sphere_in_water_um2_per_um3": {"400 to 700 nm": 51, "700 to 1350 nm": 6.6}, "mean_interband_ε2_from_800_to_2500_nm": 37}, "ground_state": {"method": "r²SCAN", "program": "dft", "energy_above_hull_meV_per_atom": 31, "magnetic_order": "none"}, "notes_on_the_results": {"notes": ["The free electrons' plasma energy is 2.63 eV (2.8 across c and 2.2 along c). The plasmon is given for light polarised across c, where the crystal conducts best. That polarisation's ε₁ first rises through zero at 0.48 eV, but with an ε₂ of 82 that is too damped to count as a plasmon. The lowest zero that is sharp, or has little loss, is the plasmon at 8.29 eV.", "For light polarised across c, the ε₂ of the transitions between bands is already over 1 at 0.3 eV, the lowest energy that is looked at, so no onset is given. A clear window, in which it stays under 1 just above the plasmon, is looked for only where the plasmon lies under 5 eV.", "Between 0.5 and 5 eV, a small sphere of it in water absorbs with its most prominent peak at 3.60 eV, where its cross-section for each volume is 102 μm² per μm³ and ε is −2.5 + 3.0i for the polarisation that absorbs most. The sphere's plasmon needs ε₁ near −3.5 and a small ε₂.", "From 0.49 eV to 0.56 eV, ε₁ is negative for one polarisation and positive for another, and that is the widest of several such stretches. But to count as hyperbolic it has to be larger in size than ε₂ in both, and no such range is 0.05 eV wide. Within that stretch it comes nearest at 0.52 eV, where ε is 3.9 + 86i across c and −31 + 102i along c."]}, "run_times": {"this_property": ["r²SCAN single point with independent-particle optics (4 atoms, 384 k-points, 192-point k-mesh for the optics, 81 bands, k·p interpolation between the k-points): 29 s on 4 vCPUs (AMD EPYC)."]}}